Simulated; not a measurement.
{"step": "RuO3(OH)* → RuO3* + OH*", "face": "RuAl(110)", "about": "Part of a network of reactions for the thermal atomic layer deposition of RuAl on itself. The slab was cut from the crystal at rev-vdW-DF2's lattice (a = 2.993 Å), and is 6.3 Å thick, with its lowest 50% of atoms held and Al and Ru outermost. In rev-vdW-DF2 its surface energy is 42% above that of the lowest face that was tried, (100), at chemical potentials midway between those of the film's equilibria with its two neighbouring solids. In rev-vdW-DF2's tests of this slab with Cl, CO and an adatom, a finer k-mesh than the energies' moved an energy of adsorption by up to 0.007 eV (0.4%), a wider cell (where the site was the same) by 0.01 eV (0.6%), and more held layers by 0.05 eV (2.7%), where the percentages are of those energies' mean size. The clean slab has no moment in rev-vdW-DF2, but r²SCAN+rVV10 has a magnetic state that is 1 meV an atom lower, which isn't used.", "method": "Plane-wave PAW DFT in our DFT code. rev-vdW-DF2 made the structures and vibrations, from starts that learned potentials proposed, and r²SCAN+rVV10, optB88-vdW and RPBE are single points on those structures. optB88-vdW is close kin to rev-vdW-DF2, so their agreement shows little, and RPBE has no dispersion, so it binds large fragments too weakly. A star marks what is adsorbed. Each fragment is alone in its cell on a clean face, where a film that grows is crowded and rough. Energies are electronic, with no zero-point energy unless they say so. The slab is Al32Ru32, with its lowest 32 atoms held, in a cell of 1.01 nm² by 22.5 Å, with a dipole correction. Its k-mesh is 2×2 shifted for structures and 3×3 for energies, which are extrapolated from a Gaussian smearing of 0.2 eV. Each energy had a search for lower electronic states. rev-vdW-DF2's also tested for a magnet, and the other methods have spin only where it found one. Wavenumbers are with the slab held still, so by the reduced mass the stretch of a bond to one of its atoms is too low, by up to about half where that atom is much the lighter. Reactants and products are each at their lowest found, and apart, from runs that aren't among those timed here. Atoms count as bonded within 1.22 times the sum of their covalent radii plus 0.1 Å, and hollows of different stacking aren't told apart.", "search": "The learned potential PET-MAD began 18 scans and 40 guesses with the bonds half made, and refined the lowest, which it also tried at 24 other places. Another learned potential climbed from 32 copies of the lowest tops. DFT tried 4 of the lowest paths, and a lower one may exist. Moves between sites and conformers are taken to be faster than the step. One calculator jumped between all these structures, which is the likely cause of any warning on its trajectory's energy.", "known_errors": ["Against 15 barriers of small molecules on Ru, Rh, Ir and NiAl, derived from measurements (three are those of functionals that match molecular beams, one of them RPBE), the mean absolute error was 0.41 eV (46% of the mean size) in rev-vdW-DF2, 0.50 (55%) in r²SCAN+rVV10, 0.35 (39%) in optB88-vdW and 0.16 (18%) in RPBE. On average rev-vdW-DF2 put the 7 from the gas 0.56 eV (77%) too low, the 5 splittings on the surface 0.29 eV (31%) too low and the 3 recombinations 0.28 eV (22%) too high. In rev-vdW-DF2, 29 differences between them of over 0.2 eV (0.87 on average) were 58% off, and 86% had the right sign. So rev-vdW-DF2 missed our pass mark (0.2 eV and 25%, with differences under 50% off and 85% right in sign). RPBE met it. Trends between faces are barely tested. No measured case had a halogen, a precursor or a large ligand, or was on Mo or a silicide.", "In all 26 whole reactions that were checked against tabulated enthalpies (of metal halides, carbonyls and RuO₄), all four methods put the way from the gaseous precursor to the film too far uphill, by a mean 1.6 to 1.9 eV a molecule (47% to 57% of the mean size). Their spread doesn't show this error, and how it's shared among the steps is unknown.", "A random 162 steps were searched again on PET-MAD alone, about three times as hard and from another seed. In rev-vdW-DF2 its top was over 0.1 eV lower (about 14% of a typical barrier) in 24, and that much higher in 11. Only 10 of the lower ones were converged saddles that lead to the products, and those were at most 0.5 eV lower.", "As a test of the program alone, VASP made r²SCAN+rVV10 single points on the same structures for 1099 steps of smaller fragments without spin. Its barriers differed from our DFT code's by a mean 0.004 eV (0.6% of their mean size), and by at most 0.03."], "outcome": "The top is a saddle that was converged on DFT's forces, with a negative curvature along its mode. DFT relaxations from its two sides gave the structures before and after it. Those could stop at 0.05 eV/Å, so either may be a shelf and no true minimum.", "top_above_the_reactants_eV": {"rev-vdW-DF2": 0.13, "r²SCAN+rVV10": 0.12, "optB88-vdW": 0.08, "RPBE": 0.39, "range": "0.31 eV, 172% of their mean size (0.05 eV without RPBE)"}, "reaction_energy_eV": {"rev-vdW-DF2": -0.18, "r²SCAN+rVV10": -0.16, "optB88-vdW": -0.11, "RPBE": -0.29, "range": "0.18 eV, 97% of their mean size (0.07 eV without RPBE)", "signs": "agree"}, "rates": {"about": "By transition-state theory, at kT/h over the highest in free energy of the top and the two sides, with no tunnelling, diffusion or count of equivalent paths. Where two fragments meet, a constant is per site, and is to be multiplied by both coverages. The adsorbate's atoms vibrate harmonically on a rigid slab, with imaginary modes and those under 50 cm⁻¹ raised to that, which understates the entropy of what is loosely bound.", "°C": [200, 300, 400], "forward": {"rev-vdW-DF2_zero_point_change_to_the_top_eV": -0.03, "rev-vdW-DF2_prefactor_over_the_top_at_300_°C_per_s": "3.1e+12", "log10_rate_constant_per_s": {"rev-vdW-DF2": [11.5, 11.7, 11.8], "r²SCAN+rVV10": [11.5, 11.7, 11.9], "optB88-vdW": [11.9, 12.1, 12.2], "RPBE": [8.6, 9.3, 9.8], "range": [3.3, 2.8, 2.4], "range_without_RPBE": [0.4, 0.4, 0.4]}}, "backward": {"rev-vdW-DF2_zero_point_change_to_the_top_eV": -0.03, "rev-vdW-DF2_prefactor_over_the_top_at_300_°C_per_s": "1.3e+12", "log10_rate_constant_per_s": {"rev-vdW-DF2": [9.1, 9.6, 10.0], "r²SCAN+rVV10": [9.4, 9.9, 10.2], "optB88-vdW": [10.3, 10.6, 10.9], "RPBE": [5.1, 6.3, 7.2], "range": [5.2, 4.3, 3.7], "range_without_RPBE": [1.2, 1.0, 0.9]}}}, "in_rev-vdW-DF2": {"apart": {"RuO3(OH)*": "Ru to 2 Al and 2 Ru; O to 2 Al and 1 Ru (×3)", "RuO3*": "Ru to 2 Al and 2 Ru; O to 2 Al and 1 Ru (×2)", "OH*": "O to 2 Al"}, "along_the_path": {"before": {"eV_against_the_top_on_the_structures_mesh": -0.1, "parting_Ru1–O2_Å": 2.24, "bonded": "Ru to 2 Al and 2 Ru; O to 2 Al; O to 2 Al and 1 Ru (×3)"}, "top": {"eV_against_the_top_on_the_structures_mesh": 0.0, "parting_Ru1–O2_Å": 2.78, "bonded": "Ru to 2 Al and 2 Ru; O to 2 Al; O to 2 Al and 1 Ru (×3)"}, "after": {"eV_against_the_top_on_the_structures_mesh": -0.63, "parting_Ru1–O2_Å": 3.2, "bonded": "Ru to 2 Al and 2 Ru; O to 2 Al and 1 Ru (×3); O to 2 Al"}}, "at_the_top": {"bonds_to_the_slab_Å": {"Ru1–Ru(s)": [2.43, 2.46], "Ru1–Al(s)": [2.8, 2.84], "O2–Al(s)": [1.99, 1.99], "O4–Al(s)": [1.89, 1.92], "O4–Ru(s)": [2.32], "O5–Al(s)": [1.88, 1.9], "O5–Ru(s)": [2.21], "O6–Al(s)": [1.88, 1.97], "O6–Ru(s)": [2.24]}, "own_bonds_Å": {"O2–H3": 0.98, "Ru1–O4": 2.12, "Ru1–O5": 2.22, "Ru1–O6": 2.13}, "bader_charge_e": -4.35, "bader_charges_e": {"Ru1": 0.65, "O2": -1.4, "H3": 0.57, "O4": -1.4, "O5": -1.42, "O6": -1.35}, "work_function_eV": {"clean": 4.91, "with_it": 4.46}, "d_band_centre_of_the_bonded_atoms_when_clean_eV": -0.83, "largest_move_of_a_slab_atom_Å": 0.38, "wavenumbers_cm-1": "108i 102 137 166 222 254 291 302 342 350 380 404 409 424 438 461 703 3565", "structure_Å": "Ru1 0.00 0.00 1.73; O2 -1.06 2.56 1.52; H3 -1.46 2.88 2.36; O4 -2.09 -0.08 1.38; O5 2.18 0.15 1.31; O6 0.58 -2.01 1.31; Al(s) -1.88 1.35 0.16; Al(s) 1.98 -1.37 0.21; Ru(s) 0.91 1.24 -0.15; Ru(s) -0.86 -1.23 -0.21; Al(s) -0.04 3.60 0.15; Al(s) -3.34 -1.04 0.29; Al(s) 3.44 1.08 0.25; Al(s) 0.07 -3.55 0.20"}}, "notes": ["Past the top further bonds part, to give RuO2* + OH* + O*, so the path doesn't end at the equation's products, and any backward rate follows only from detailed balance."], "run_times": ["a search for a fragment's poses with the learned potential PET-MAD (70 atoms): 501 s on 16 vCPUs (AMD EPYC).", "a search for a step's saddles with the learned potential PET-MAD (70 atoms): 1,028 s on 16 vCPUs (AMD EPYC).", "rev-vdW-DF2 search for a saddle and its ends in our DFT code, with the learned potential PET-MAD choosing the steps, 2 runs (70 atoms): 690 to 920 s each on 16 vCPUs (Intel Xeon).", "rev-vdW-DF2 relaxation of a slab in our DFT code (64 atoms): 22 s on 16 vCPUs (AMD EPYC).", "rev-vdW-DF2 single point on a slab in our DFT code, with a search for lower electronic states, 3 runs (64 to 70 atoms): 40 to 566 s each on 16 vCPUs (AMD EPYC, Intel Xeon).", "r²SCAN+rVV10 single point on a slab in our DFT code, with a search for lower electronic states, 2 runs (64 to 70 atoms): 60 to 313 s each on 16 vCPUs (AMD EPYC, Intel Xeon).", "optB88-vdW single point on a slab in our DFT code, with a search for lower electronic states, 2 runs (64 to 70 atoms): 40 to 61 s each on 16 vCPUs (Intel Xeon).", "RPBE single point on a slab in our DFT code, with a search for lower electronic states, 2 runs (64 to 70 atoms): 22 to 23 s each on 16 vCPUs (AMD EPYC, Intel Xeon).", "searches for saddles and their ends with a learned potential, and not DFT (70 atoms): 18 s on one shared H100.", "rev-vdW-DF2 force constants of an adsorbate by finite differences in our DFT code (70 atoms): 267 s on 16 vCPUs (AMD EPYC)."]}